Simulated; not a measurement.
{"formula": "CaFeRuB2", "space_group": "I-4m2", "property": "Bader charges", "method": {"name": "r²SCAN, with Bader's analysis of the density", "program": "our DFT code", "known_error": "In our tests on over 100 crystals, our DFT code's and VASP's mean charges of an element differed by 0.01 e in the median, and by about 0.3 e at most, in perchlorates, where our DFT code's match a calculation with all the electrons."}, "notes": ["A Bader charge is not an oxidation state: in a salt it's usually smaller, and in an alloy it also counts how the atoms share the space.", "Our own script averages the atoms' charges, and gives any maximum of the density on a bond between two like atoms of a non-metal or metalloid to those atoms.", "Electrons between the atoms, as in an electride, count as an atom's unless the density has a maximum there.", "The remaining notes are on the crystal's structure and ground state.", "r²SCAN puts the magnetic metals Cr, Fe and Co too low in energy beside many of their compounds, so one that has been made can seem unstable, most of all where that element is among its competing phases.", "r²SCAN can give a metal moments that are too large, or that the real one lacks, and can choose the wrong order."], "structure": {"cell": {"a": 3.772, "c": 10.093}, "sites": [["Ca", "2a", 0, 0, 0], ["Fe", "2c", 0, 0.5, 0.25], ["Ru", "2d", 0, 0.5, 0.75], ["B", "4e", 0, 0, 0.3294]], "relaxed_in": "r²SCAN", "starting_structure": "a calculated one from the Alexandria database"}, "values": {"mean_charges_e": {"Ca": 1.44, "Fe": 0.28, "Ru": -0.52, "B": -0.61}, "mean_basin_volumes_Å3": {"Ca": 13.8, "Fe": 12.5, "Ru": 18.5, "B": 13.6}}, "ground_state": {"method": "r²SCAN", "program": "our DFT code", "energy_above_hull_meV_per_atom": 58, "magnetic_order": "ferromagnetic"}, "repeats": [{"of": "Bader's analysis", "report": ["The program critic2 divided VASP's r²SCAN density of our DFT code's structure among the atoms by Bader's method.", "Bader charges, in e, as each element's mean: Ca +1.44, Fe +0.27, Ru −0.55 and B −0.58."]}], "run_times": {"this_property": ["Our DFT code, r²SCAN single point with Bader charges (5 atoms, 1,200 k-points, spin-polarised): 63 s on 4 vCPUs (AMD EPYC)."]}}